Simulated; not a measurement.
{"formula": "Rh5Cu5B2", "space_group": "F-43m", "property": "optical response and colour of a metal", "method": {"name": "r²SCAN", "program": "dft", "known_error": "In our tests on 21 metals, its reflectance near 633 nm missed the measured one by 4 percentage points in the median, but by 19 to 28 in copper, TiN and AuAl₂, and in an earlier test by 38 in VN."}, "notes": ["The spectrum is that of independent particles, without local fields or spin–orbit coupling. The free electrons' damping isn't calculated, but taken as 0.1 eV. The transitions between bands are smeared by 0.1 eV, and their lifetimes, which would smooth peaks and dips, are left out.", "A reflectance is a flat surface's at normal incidence, and the colour is that of its mirror reflection in daylight. They and ε are means over polarisations. The film is free-standing and has that mean ε, and the sunlight is AM1.5G. The sphere is far smaller than the wavelength, and a value for a range is a mean over photon energy. The dip is the lowest clear local minimum from 390 to 750 nm, and its place is only rough.", "r²SCAN puts the filled d bands of Cu too high, so any transitions from them begin too low, in a true metal by some tenths of an eV.", "The lowest plasmon is taken as the first energy at which ε₁ rises through zero with an ε₂ under 2, or under 5 if that zero is sharp. The strongest peak of energy loss can lie far higher. Over 8 eV ε₁ often grazes zero, so the plasmon can be many eV wide, and another zero could have counted. Its energy hasn't been tested against measurement."], "values": {"unscreened_plasma_energy_of_free_electrons_eV": 1.66, "lowest_plasmon_eV": 21.26, "interband_onset_eV": null, "reflectance_percent": {"450 nm": 57, "550 nm": 60, "633 nm": 61, "650 nm": 62}, "permittivity_at_633_nm": {"ε1": -5.9, "ε2": 23}, "dip_in_reflectance": {"wavelength_nm": 470, "reflectance_percent": 56}, "interband_ε2": {"0.5 eV": 121, "0.75 eV": 77, "1 eV": 59, "1.25 eV": 50, "1.5 eV": 34, "2 eV": 23, "3 eV": 17, "5 eV": 5.8}, "plasmonic_quality_−ε1/ε2_at_633_nm": 0.25, "colour_CIELAB": {"L*": 82, "a*": 0, "b*": 2, "C*": 2}, "sunlight_absorbed_by_an_opaque_piece_percent": 35, "daylight_through_a_10_nm_film_percent": 19, "absorption_of_a_small_sphere_in_water_um2_per_um3": {"400 to 700 nm": 13, "700 to 1350 nm": 3.7}, "mean_interband_ε2_from_800_to_2500_nm": 62}, "structure": {"cell": {"a": 10.379}, "sites": [["Rh", "16e", 0.1544, 0.1544, 0.1544], ["Rh", "24f", 0.3093, 0, 0], ["Cu", "16e", 0.9163, 0.9163, 0.9163], ["Cu", "24g", 0.5729, 0.25, 0.25], ["B", "16e", 0.3587, 0.3587, 0.3587]], "relaxed_in": "r²SCAN", "starting_structure": "a guess, made by putting other elements into another crystal's structure, and relaxing or resizing it with learned potentials"}, "ground_state": {"method": "r²SCAN", "program": "dft", "energy_above_hull_meV_per_atom": 1, "magnetic_order": "none"}, "notes_on_the_results": {"notes": ["The mean ε₁ first rises through zero at 6.14 eV, but with an ε₂ of 5.0 that is too damped to count as a plasmon. The lowest zero that is sharp, or has little loss, is the plasmon at 21.26 eV.", "The mean ε₂ of the transitions between bands is already over 1 at 0.3 eV, the lowest energy that is looked at, so no onset is given. A clear window, in which it stays under 1 just above the plasmon, is looked for only where the plasmon lies under 5 eV.", "The absorption of a small sphere of it in water has no strong, clear peak between 0.5 and 5 eV, but rises to 84 μm² per μm³ by 5 eV. The sphere's plasmon needs ε₁ near −3.5 and a small ε₂."]}, "run_times": {"this_property": ["r²SCAN single point with independent-particle optics (24 atoms, 6×6×6 k-mesh, 328 bands, k·p interpolation between the k-points): 4.6 min on 4 vCPUs (Intel Xeon)."]}}